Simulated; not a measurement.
{"formula": "Na3VB6O13", "space_group": "P2_12_12_1", "property": "the band gap in LAK, TASK, mTASK or HLE17, semilocal stand-ins for a hybrid", "method": {"name": "a meta-GGA made for gaps, starting from the crystal as relaxed in r²SCAN", "program": "VASP 6.6.1", "settings": {"functional": "mTASK"}, "run_in": "mTASK", "in_general": "Each meta-GGA is self-consistent on the ground state's structure and magnetic order, without spin–orbit coupling. Against measured gaps, our mean signed errors for s–p semiconductors and for insulators over 4.5 eV were: TASK +0.1 and −0.5 eV, mTASK +0.4 and +0.5, LAK −0.2 and −2.4, HLE17 −0.3 and −1.7, and r²SCAN −0.6 and −2.5. All were low for oxides with empty d shells, and TASK averaged −0.7 in oxides and fluorides. VASP gives the levels, and our own scripts find the band edges. Any check in GPAW calls Libxc through a wrapper of our own for LAK and HLE17, and makes some of its PAW files afresh."}, "structure": {"cell": {"a": 7.657, "b": 10.181, "c": 12.463}, "sites": [["Na", "4a", 0.1306, 0.0046, 0.0196], ["Na", "4a", 0.2326, 0.291, 0.2638], ["Na", "4a", 0.243, 0.7261, 0.2621], ["V", "4a", 0.0502, 0.989, 0.7466], ["B", "4a", 0.0327, 0.6299, 0.0778], ["B", "4a", 0.033, 0.3707, 0.0767], ["B", "4a", 0.094, 0.0014, 0.2741], ["B", "4a", 0.1972, 0.2739, 0.5056], ["B", "4a", 0.1997, 0.7261, 0.5047], ["B", "4a", 0.2258, 0.5015, 0.9424], ["O", "4a", 0.0259, 0.8439, 0.8027], ["O", "4a", 0.0293, 0.1174, 0.3111], ["O", "4a", 0.0436, 0.0992, 0.8432], ["O", "4a", 0.0353, 0.8846, 0.3138], ["O", "4a", 0.1066, 0.8395, 0.497], ["O", "4a", 0.1117, 0.5003, 0.0414], ["O", "4a", 0.1138, 0.1574, 0.4916], ["O", "4a", 0.122, 0.5169, 0.8442], ["O", "4a", 0.1561, 0.3856, 0.4484], ["O", "4a", 0.1663, 0.7285, 0.0761], ["O", "4a", 0.1696, 0.2737, 0.0794], ["O", "4a", 0.1746, 0.6207, 0.4372], ["O", "4a", 0.2243, 0.0013, 0.1978]], "relaxed_in": "r²SCAN", "starting_structure": "a measured one from the Crystallography Open Database"}, "values": {"band_gap_in_mTASK_in_eV": 4.55, "excess_of_the_least_direct_gap_over_the_band_gap_in_mTASK_in_eV": 0}, "notes_on_the_results": {"notes": ["Band gap in mTASK, by VASP, on the structure that r²SCAN gave: 4.55 eV, direct, at Γ.", "Band gap in r²SCAN itself, by our DFT code in the ground state: 3.85 eV, direct, at Γ."]}, "run_times": {"this_calculation": ["VASP, mTASK ground state and band-edge search (92 atoms, 12 k-points): 92 min on 16 vCPUs (AMD EPYC)."]}}